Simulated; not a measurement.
{"formula": "C8H10O3", "space_group": "P-1", "property": "electric field gradients and quadrupole couplings", "method": {"name": "r²SCAN+rVV10", "program": "dft", "known_error": "In our tests on 74 crystals, 83 quadrupole couplings of various elements lay typically 10% from the measured ones, and within 25% four times in five, though small ones can be far off."}, "notes": ["The gradients are for atoms at rest. Vzz is the tensor's principal value of largest size. A coupling is the size of eQVzz/h, for the isotope's tabulated quadrupole moment Q (Stone, IAEA, INDC(NDS)-0833, 2021). A site's number counts its element's sites in the structure's order.", "Our tests had no ²H. Where water or a CH₃, NH₃ or NH₄ group turns, a measured coupling is an average, and can be far smaller.", "The remaining notes are on the crystal's structure and ground state.", "In a crystal of molecules, the gap in r²SCAN+rVV10 was typically 35 to 45% narrower than by G₀W₀ in our tests."], "caution": "Some of these results are doubtful; see the notes after them.", "structure": {"cell": {"a": 4.962, "b": 8.335, "c": 9.622, "alpha": 104.96, "beta": 101.41, "gamma": 101.69}, "sites": [["C", "2i", 0.0148, 0.2355, 0.3942], ["C", "2i", 0.1143, 0.133, 0.2687], ["C", "2i", 0.202, 0.8725, 0.5566], ["C", "2i", 0.2605, 0.7412, 0.0416], ["C", "2i", 0.3224, 0.2502, 0.2236], ["C", "2i", 0.391, 0.538, 0.8242], ["C", "2i", 0.3935, 0.6916, 0.9182], ["C", "2i", 0.425, 0.4246, 0.2671], ["H", "2i", 0.0702, 0.9402, 0.8266], ["H", "2i", 0.0806, 0.6681, 0.6395], ["H", "2i", 0.167, 0.6265, 0.0681], ["H", "2i", 0.1925, 0.3086, 0.4925], ["H", "2i", 0.2071, 0.0363, 0.303], ["H", "2i", 0.0932, 0.804, 0.0138], ["H", "2i", 0.2742, 0.4126, 0.8217], ["H", "2i", 0.3692, 0.5156, 0.3511], ["H", "2i", 0.4204, 0.8304, 0.1411], ["H", "2i", 0.4449, 0.8612, 0.424], ["O", "2i", 0.2859, 0.7837, 0.4471], ["O", "2i", 0.2962, 0.0299, 0.6138], ["O", "2i", 0.4321, 0.1771, 0.1106]], "relaxed_in": "r²SCAN+rVV10", "starting_structure": "a measured one from the Crystallography Open Database"}, "values": {"sites": {"C1": {"Vzz_1e21_V_per_m2": 0.9, "asymmetry": 0.6}, "C2": {"Vzz_1e21_V_per_m2": -0.74, "asymmetry": 0.98}, "C3": {"Vzz_1e21_V_per_m2": 4.24, "asymmetry": 0.82}, "C4": {"Vzz_1e21_V_per_m2": 0.97, "asymmetry": 0.26}, "C5": {"Vzz_1e21_V_per_m2": 3.21, "asymmetry": 0.83}, "C6": {"Vzz_1e21_V_per_m2": 1.4, "asymmetry": 0.39}, "C7": {"Vzz_1e21_V_per_m2": 3.25, "asymmetry": 0.99}, "C8": {"Vzz_1e21_V_per_m2": 1.59, "asymmetry": 0.4}, "H1": {"Vzz_1e21_V_per_m2": 2.66, "asymmetry": 0.03, "isotope": "2H", "quadrupole_coupling_size_MHz": 0.184, "highest_NQR_line_MHz": 0.139}, "H2": {"Vzz_1e21_V_per_m2": 2.62, "asymmetry": 0.03, "isotope": "2H", "quadrupole_coupling_size_MHz": 0.181, "highest_NQR_line_MHz": 0.137}, "H3": {"Vzz_1e21_V_per_m2": 2.83, "asymmetry": 0.04, "isotope": "2H", "quadrupole_coupling_size_MHz": 0.195, "highest_NQR_line_MHz": 0.148}, "H4": {"Vzz_1e21_V_per_m2": 2.72, "asymmetry": 0.04, "isotope": "2H", "quadrupole_coupling_size_MHz": 0.188, "highest_NQR_line_MHz": 0.143}, "H5": {"Vzz_1e21_V_per_m2": 2.74, "asymmetry": 0.02, "isotope": "2H", "quadrupole_coupling_size_MHz": 0.189, "highest_NQR_line_MHz": 0.143}, "H6": {"Vzz_1e21_V_per_m2": 2.79, "asymmetry": 0.04, "isotope": "2H", "quadrupole_coupling_size_MHz": 0.193, "highest_NQR_line_MHz": 0.146}, "H7": {"Vzz_1e21_V_per_m2": 3.0, "asymmetry": 0.07, "isotope": "2H", "quadrupole_coupling_size_MHz": 0.207, "highest_NQR_line_MHz": 0.159}, "H8": {"Vzz_1e21_V_per_m2": 2.94, "asymmetry": 0.08, "isotope": "2H", "quadrupole_coupling_size_MHz": 0.203, "highest_NQR_line_MHz": 0.157}, "H9": {"Vzz_1e21_V_per_m2": 2.73, "asymmetry": 0.04, "isotope": "2H", "quadrupole_coupling_size_MHz": 0.189, "highest_NQR_line_MHz": 0.144}, "H10": {"Vzz_1e21_V_per_m2": 2.27, "asymmetry": 0.16, "isotope": "2H", "quadrupole_coupling_size_MHz": 0.157, "highest_NQR_line_MHz": 0.124}, "O1": {"Vzz_1e21_V_per_m2": 12.4, "asymmetry": 0.19, "Vzz_axis": "at 46° to the line to its nearest atom, an H", "isotope": "17O", "quadrupole_coupling_size_MHz": 7.68, "highest_NQR_line_MHz": 2.29}, "O2": {"Vzz_1e21_V_per_m2": -13.1, "asymmetry": 0.35, "Vzz_axis": "at 87° to its shortest bond (to C)", "isotope": "17O", "quadrupole_coupling_size_MHz": 8.1, "highest_NQR_line_MHz": 2.37}, "O3": {"Vzz_1e21_V_per_m2": 13.5, "asymmetry": 0.12, "Vzz_axis": "at 36° to its shortest bond (to C)", "isotope": "17O", "quadrupole_coupling_size_MHz": 8.34, "highest_NQR_line_MHz": 2.49}}}, "ground_state": {"method": "r²SCAN+rVV10", "program": "dft", "energy_above_hull_meV_per_atom": 168, "magnetic_order": "none"}, "notes_on_the_results": {"notes": ["By Löwdin's projections, O1's p orbital along the axis of Vzz holds 1.36 electrons, and the two across it 1.73 each on average; O2's p orbital along the axis of Vzz holds 1.80 electrons, and the two across it 1.50 each on average; O3's p orbital along the axis of Vzz holds 1.28 electrons, and the two across it 1.68 each on average. These counts move charge from anions to cations, so they compare only between sites with like neighbours, and to about 0.03 electron. In our tests such counts followed large changes of a gradient, but not always those of about 10%.", "Where the asymmetry is near 1, Vzz's sign and axis say little.", "The remaining notes are on the crystal's structure and ground state.", "Its volume ends 10% smaller than in the measured structure from which it began. The calculation leaves out thermal and zero-point expansion."]}, "run_times": {"this_property": ["r²SCAN+rVV10 single point with electric field gradients (42 atoms, 128 k-points): 11 s on 16 vCPUs (AMD EPYC).", "r²SCAN+rVV10 single point (42 atoms, 128 k-points): 14 s on 16 vCPUs (AMD EPYC).", "Together these used 6.7 vCPU-minutes."]}}